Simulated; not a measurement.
{"formula": "La4SiN2", "space_group": "Cmcm", "property": "relaxed structure and formation energy", "method": {"name": "r²SCAN", "program": "dft", "known_error": "On compounds other than oxides and halides in our tests, it missed measured formation enthalpies by 0.06 eV per atom and volumes by 1.6% on average. Its competing phases and elements may have used any of our builds. Put on one zero, their energies agreed within 0.13 meV per atom in nine of ten, but about one magnetic run in fifty ended in another state."}, "notes": ["A learned potential took the relaxation's first steps, and DFT finished it. No distortion of lower symmetry was looked for, except any that an order of spins or orbitals brings, so the crystal may be unstable against one.", "The hull is built from a list of measured and predicted phases of these elements, in the same method. Most of those were relaxed by a learned potential and then loosely by DFT, which in a few left the potential's cell as it was.", "The states at the Fermi level are averaged over about 0.1 eV.", "A label such as La1 counts that element's sites, in the structure's order.", "The formation energy is relative to double hcp La, diamond Si and N₂ molecules.", "Our list of phases has no other structure of this formula, so none was compared."], "structure": {"cell": {"a": 4.035, "b": 12.554, "c": 12.75}, "sites": [["La", "4a", 0, 0, 0], ["La", "4c", 0, 0.4236, 0.25], ["La", "8f", 0, 0.2696, 0.6105], ["Si", "4c", 0, 0.0953, 0.25], ["N", "8f", 0, 0.3586, 0.0536]], "relaxed_in": "r²SCAN", "before_relaxation": {"source": "a calculated one from the Alexandria database", "space_group": "Cmcm", "cell": {"a": 4.015, "b": 12.551, "c": 12.809}, "sites": [["La", "4a", 0, 0, 0], ["La", "4c", 0, 0.4238, 0.25], ["La", "8f", 0, 0.2699, 0.6098], ["Si", "4c", 0, 0.0961, 0.25], ["N", "8f", 0, 0.3586, 0.0552]]}}, "values": {"formation_energy_eV_per_atom": -1.087, "energy_above_hull_meV_per_atom": 58, "cohesive_energy_eV_per_atom": 5.37, "band_gap_eV": 0.0, "states_at_fermi_level_per_eV_per_atom": 0.53, "unenhanced_sommerfeld_coefficient_mJ_per_K2_per_mol_of_atoms": 1.25, "density_g_per_cm3": 6.29, "volume_Å3_per_atom": 23.07, "magnetic_order": "none", "dimensions_of_bonding": 3, "is_polar": false, "nearest_neighbours_Å": {"La–N": 2.37, "La–Si": 2.95}, "neighbours": {"La1": "4 N at 2.77 Å, 2 Si at 3.40 Å and 12 La at 3.67 to 4.04 Å", "La2": "2 N at 2.63 Å (144° apart), 2 Si at 2.95 Å and 10 La (4 at 3.62, 4 at 3.89 and 2 at 4.04 Å)", "La3": "3 N (1 at 2.37 and 2 at 2.68 Å), 2 Si at 3.18 Å and 10 La at 3.50 to 4.04 Å", "Si": "8 La (2 at 2.95, 4 at 3.18 and 2 at 3.40 Å)", "N": "6 La at 2.37 to 2.77 Å [NLa₆ octahedron, uneven bonds, angles 84 to 98°]"}, "lowest_mixture_of_other_formulas": [{"formula": "La4N3", "space_group": "R-3m", "share_of_atoms": 0.667, "formation_energy_eV_per_atom": -1.336, "structure_is_from": "OQMD"}, {"formula": "La4Si3", "space_group": "I-43d", "share_of_atoms": 0.333, "formation_energy_eV_per_atom": -0.762, "structure_is_by_analogy": true}], "energy_above_that_mixture_meV_per_atom": 58}, "notes_on_the_results": {"notes": ["Through its 4 N, La1 shares edges with 4 La, and corners with 12 La (La–N–La 92 to 177°). Through its 2 N, La2 shares corners with 10 La (La–N–La 86 to 170°). Through its 3 N, La3 shares edges with 3 La, and corners with 9 La (La–N–La 86 to 177°). That count leaves out Si.", "No lower state came from starting with parallel or opposed spins. The first, coarse run had moments, which died in the relaxation."]}, "run_times": {"relaxation_and_ground_state": ["The learned potential PET-MAD, first guess at the structure, which DFT may not use (14 atoms): 14 s on 4 vCPUs (AMD EPYC).", "r²SCAN single point, 6 runs (14 atoms): from 8 s (96 k-points, light settings) to 56 s (96 k-points, spin-polarised, light settings) on 4 vCPUs, summing to 2.9 min.", "r²SCAN single point, 5 runs: from 14 s (14 atoms, 288 k-points) to 44 s (28 atoms, 48 k-points, spin-polarised, light settings) on 16 vCPUs (AMD EPYC), summing to 2.1 min.", "r²SCAN relaxation, 2 runs (14 atoms, 180 k-points, spin-polarised, 6 steps): 44 to 51 s each on 16 vCPUs (AMD EPYC).", "r²SCAN single point with band energies (14 atoms, 180 k-points, bands at 124 k-points): 20 s on 16 vCPUs (AMD EPYC).", "Together these used 77 vCPU-minutes."]}}